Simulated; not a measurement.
{"formula": "K2NaAlSb2", "space_group": "Ibam", "property": "band gap", "method": {"name": "HSE06, without phonons or spin–orbit coupling, but for the values that name the coupling", "program": "dft", "known_error": "In our tests on 150 semiconductors to which it gave 1 to 4 eV, HSE06 missed the measured gap by 0.3 eV on average, and was up to about 1 eV too narrow in ionic ones."}, "notes": ["HSE06's band edges were sought on its k-mesh, at points where the ground state's bands lie at or near their edges, and where its own levels pointed to a narrower gap. So a place that symmetry doesn't fix is usually taken from those bands, and is only rough.", "The change that spin–orbit coupling makes to the gap is from HSE06 made self-consistent with it.", "In our tests on 16 gaps under 4 eV, HSE06 with the coupling was 0.2 eV narrower than measured on average, and it can be 1 eV narrower in an ionic crystal.", "Coordinates of k are in the reciprocal axes of the conventional cell."], "values": {"band_gap_eV": 1.64, "gap_type": "indirect", "valence_top_at": "near k = (0.52, 0.11, 0)", "conduction_bottom_at": "near k = (0, 1, 0.24)", "least_direct_gap_eV": 1.81, "least_direct_gap_at": "near k = (0, 1, 0.24)", "band_gap_with_spin_orbit_eV": 1.5, "least_direct_gap_with_spin_orbit_eV": 1.72}, "structure": {"cell": {"a": 7.031, "b": 15.71, "c": 6.923}, "sites": [["K", "8j", 0.2335, 0.1714, 0], ["Na", "4a", 0, 0, 0.25], ["Al", "4b", 0.5, 0, 0.25], ["Sb", "8j", 0.2067, 0.4006, 0]], "relaxed_in": "r²SCAN+rVV10", "starting_structure": "a calculated one from the Open Quantum Materials Database"}, "ground_state": {"method": "r²SCAN+rVV10", "program": "dft", "energy_above_hull_meV_per_atom": 0, "band_gap_eV": 1.36, "band_gap_with_spin_orbit_eV": 1.27, "magnetic_order": "none"}, "run_times": {"this_property": ["HSE06 single point with band energies, 2 runs (12 atoms): 19 s (16 k-points, bands at 2 k-points) and 33 s (48 k-points, bands at 7 k-points) on 16 vCPUs (Intel Xeon).", "HSE06+SOC single point with band energies (12 atoms, 16 k-points, bands at 2 k-points): 82 s on 32 vCPUs (Intel Xeon).", "Together these used 58 vCPU-minutes."]}}